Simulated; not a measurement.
{"formula": "Gd2Si4CN6", "space_group": "P2_1/c", "property": "dielectric response", "method": {"name": "r²SCAN finite displacements for the vibrations and the Born charges, by forces and Berry phases, and HSE06 perturbation theory for the electronic permittivity, at 0 K, in its magnetic order", "program": "dft", "known_error": "In our tests of this method on magnetic insulators in which HSE06 gave a value, most of them with a U, the electronic permittivity was typically 5% from the measured one (12 crystals, whose mean errors reached 10%), and the static one typically 7% (15, many measured at room temperature, whose mean errors reached 21%)."}, "notes": ["The indices and the reflectance, at normal incidence, hold well below the gap and above the vibrations, and the polarisability is by Clausius and Mossotti's relation. A single permittivity is a mean over directions, and the single index and the reflectance follow from the mean electronic permittivity. The principal indices are listed lowest first, and the birefringence is their spread.", "Tensors have x along a and y in the plane of a and b, and a Born tensor is that of the atom at its site's listed position, with a row for each direction of the field. An element's sites are numbered in the structure's order.", "The listed frequencies are harmonic, at Γ and transverse, with each degenerate set given once. Stability away from Γ wasn't calculated.", "The remaining notes are on the crystal's structure and ground state.", "The gap in r²SCAN is typically 20 to 30% too narrow, by our tests.", "r²SCAN can choose the wrong magnetic order, or give one to a crystal that really has none."], "caution": "Some of these results are doubtful; see the notes after them.", "values": {"static_permittivity": 16.9, "electronic_permittivity": 5.19, "ionic_permittivity": 11.7, "refractive_index": 2.28, "principal_refractive_indices": [2.253, 2.286, 2.295], "birefringence": 0.041, "reflectance_below_the_gap": 0.152, "electronic_polarisability_Å3_per_formula_unit": 21.4, "static_permittivity_tensor": [[16.6, 0, 1.3], [0, 18.1, 0], [1.3, 0, 16.0]], "electronic_permittivity_tensor": [[5.25, 0, -0.02], [0, 5.08, 0], [-0.02, 0, 5.25]], "born_charges_e": [{"site": "Gd1", "mean": 4.01, "tensor": [[3.98, 0.34, -0.24], [0.37, 3.95, 0.18], [-0.18, 0.23, 4.11]]}, {"site": "Gd2", "mean": 3.94, "tensor": [[4.18, -0.37, 0.16], [-0.32, 3.58, -0.38], [0.19, -0.31, 4.05]]}, {"site": "Si1", "mean": 3.17, "tensor": [[3.21, -0.05, -0.02], [-0.25, 2.95, -0.08], [-0.04, -0.09, 3.35]]}, {"site": "Si2", "mean": 3.03, "tensor": [[3.13, -0.07, 0.09], [-0.1, 2.7, 0.13], [0.08, 0.02, 3.25]]}, {"site": "Si3", "mean": 3.09, "tensor": [[3.38, 0.08, 0.03], [0.14, 2.72, -0.23], [-0.09, -0.02, 3.16]]}, {"site": "Si4", "mean": 3.13, "tensor": [[3.02, 0.07, -0.11], [0.06, 3.53, -0.04], [0, -0.03, 2.85]]}, {"site": "C", "mean": -2.53, "tensor": [[-2.48, 0.02, -0.03], [0.03, -2.66, -0.02], [-0.09, 0.05, -2.46]]}, {"site": "N1", "mean": -2.96, "tensor": [[-3.24, 0.14, -0.14], [-0.02, -2.4, -0.44], [-0.16, -0.26, -3.22]]}, {"site": "N2", "mean": -2.92, "tensor": [[-3.32, -0.11, 0.16], [0.04, -2.44, 0.29], [0.16, 0.25, -3.0]]}, {"site": "N3", "mean": -3.05, "tensor": [[-2.91, -0.03, -0.18], [-0.22, -3.4, 0.09], [-0.28, 0.11, -2.85]]}, {"site": "N4", "mean": -2.96, "tensor": [[-3.21, 0.12, 0.11], [-0.02, -3.1, 0.1], [0.18, 0.12, -2.56]]}, {"site": "N5", "mean": -2.99, "tensor": [[-2.73, -0.08, 0.09], [-0.1, -3.05, 0.02], [0.1, 0.03, -3.2]]}, {"site": "N6", "mean": -2.95, "tensor": [[-2.99, 0.5, 0.08], [0.54, -2.38, -0.34], [0.12, -0.24, -3.49]]}], "infrared_active_frequencies_cm-1": [69, 81, 86, 94, 95, 118, 122, 133, 149, 161, 170, 174, 208, 222, 247, 250, 265, 267, 283, 291, 306, 327, 336, 353, 358, 372, 387, 397, 398, 409, 410, 418, 430, 443, 450, 453, 483, 491, 511, 515, 540, 548, 557, 583, 645, 667, 678, 679, 691, 695, 702, 702, 718, 719, 722, 744, 757, 758, 762, 784, 814, 835, 844, 860, 866, 880, 882, 886, 895, 905, 911, 916, 957, 972, 1019], "permittivity_that_each_adds": [1.2, 0.2, 1.12, 0.01, 0.02, 0.16, 0.91, 0.22, 1.05, 0.22, 1.45, 0.52, 0.22, 0.06, 0.03, 0.0, 0.0, 0.02, 0.02, 0.01, 0.0, 0.01, 0.05, 0.14, 0.04, 0.17, 0.17, 0.2, 0.35, 0.01, 0.28, 0.03, 0.02, 0.07, 0.02, 0.06, 0.01, 0.1, 0.03, 0.0, 0.0, 0.0, 0.05, 0.01, 0.02, 0.07, 0.01, 0.03, 0.03, 0.02, 0.0, 0.27, 0.04, 0.07, 0.2, 0.01, 0.17, 0.0, 0.47, 0.37, 0.01, 0.12, 0.0, 0.03, 0.12, 0.08, 0.04, 0.01, 0.02, 0.05, 0.01, 0.04, 0.03, 0.04, 0.02], "other_optical_frequencies_cm-1": [60, 62, 78, 89, 94, 99, 112, 117, 128, 132, 137, 153, 155, 184, 193, 208, 214, 231, 242, 251, 268, 276, 296, 315, 324, 339, 341, 361, 371, 377, 390, 396, 409, 409, 429, 433, 442, 450, 465, 479, 524, 526, 530, 531, 540, 573, 579, 608, 663, 673, 689, 691, 715, 719, 720, 729, 731, 735, 752, 763, 765, 781, 781, 824, 827, 848, 853, 860, 860, 887, 894, 902, 910, 913, 915, 935, 971, 1017], "highest_polar_longitudinal_frequency_cm-1": 1035}, "structure": {"cell": {"a": 5.953, "b": 9.961, "c": 11.951, "beta": 119.62}, "sites": [["Gd", "4e", 0.1612, 0.0882, 0.4212], ["Gd", "4e", 0.1665, 0.0615, 0.9032], ["Si", "4e", 0.1749, 0.2298, 0.6604], ["Si", "4e", 0.3038, 0.7096, 0.8243], ["Si", "4e", 0.3367, 0.7091, 0.5785], ["Si", "4e", 0.4908, 0.5196, 0.2471], ["C", "4e", 0.4767, 0.7076, 0.2441], ["N", "4e", 0.0019, 0.2064, 0.0043], ["N", "4e", 0.0134, 0.2355, 0.2449], ["N", "4e", 0.1971, 0.0565, 0.6395], ["N", "4e", 0.2742, 0.5387, 0.7862], ["N", "4e", 0.439, 0.542, 0.6036], ["N", "4e", 0.4649, 0.7257, 0.989]], "relaxed_in": "r²SCAN", "starting_structure": "a calculated one from the Materials Project"}, "ground_state": {"method": "r²SCAN", "program": "dft", "energy_above_hull_meV_per_atom": 0, "magnetic_order": "antiferromagnetic", "kind_of_order_is_decided_in_this_method": false}, "notes_on_the_results": {"notes": ["Those differ slightly, which adds to the error of any difference between the runs, and can by itself fail a check.", "Perturbation theory here doesn't take r²SCAN with spin, so the electronic permittivity is HSE06's, on the same structure. The field's k-mesh was a little too coarse. So HSE06's response is corrected by half of the change that PBEsol shows from that mesh to a converged one, since HSE06's electronic permittivity changed by about that share in our tests. Uncorrected, the mean electronic permittivity is 5.05.", "Of the 11.7 that the ions add to the mean permittivity, 1.45 comes from the vibration at 170 cm⁻¹ (kinetic energy 41% Gd, 29% Si and 26% N), 1.20 from that at 69 cm⁻¹ (85% Gd) and 1.12 from that at 86 cm⁻¹ (78% Gd and 14% N). The polar vibrations' mean frequency, weighted by what each adds and taken over inverse squares, is 132 cm⁻¹.", "The lowest optical vibration's kinetic energy is 86% Gd and 11% N, and the highest one's 77% N and 23% Si.", "The structure's symmetry forbids piezoelectricity.", "For comparison, the crystal was relaxed again and calculated wholly in PBEsol. Its volume there is 0.7% smaller. Its gap on the k-mesh is then 2.22 eV. That gives a mean electronic permittivity of 6.13 and a static one of 18.5, with the lowest vibration at 58 cm⁻¹. That relaxation, and any run in PBEsol with phonons or Berry phases, count in this record's times, but not in its values.", "The remaining notes are on the crystal's structure and ground state.", "The magnetic order is undecided, since the lowest states are too close to rank with confidence."]}, "run_times": {"this_property": ["r²SCAN finite-difference Γ-point phonons with their ground state (52 atoms, 16 k-points, spin-polarised): 99 min on 16 vCPUs (Intel Xeon).", "r²SCAN single point with Berry-phase polarisation, 79 runs (52 atoms, 36 k-points, spin-polarised): 38 s to 3.7 min each on 16 vCPUs, summing to 1.9 h.", "HSE06 single point (52 atoms, 4 k-points, spin-polarised): 4.1 min on 16 vCPUs (Intel Xeon).", "HSE06 DFPT permittivity and Born charges with their ground state (52 atoms, 4 k-points, spin-polarised): 64 min on 32 vCPUs (Intel Xeon).", "PBEsol single point, 3 runs (52 atoms, spin-polarised): from 20 s (16 k-points) to 66 s (60 k-points) on 16 vCPUs (Intel Xeon), summing to 2.4 min.", "PBEsol single point with band energies, 4 runs (52 atoms, 60 k-points, spin-polarised): from 88 s (bands at 20 k-points) to 2.3 min (bands at 69 k-points) on 16 vCPUs (Intel Xeon), summing to 8.1 min.", "PBEsol DFPT permittivity and Born charges with their ground state (52 atoms, 4 k-points, spin-polarised): 5.7 min on 16 vCPUs (Intel Xeon).", "PBEsol DFPT permittivity and Born charges with their ground state (52 atoms, 24 k-points, further k-points of its own for the field's response, spin-polarised): 4.4 min on 16 vCPUs (Intel Xeon).", "PBEsol relaxation (52 atoms, 16 k-points, spin-polarised, 6 steps): 40 s on 16 vCPUs (Intel Xeon).", "PBEsol DFPT Γ-point phonons, permittivity and Born charges with their ground state (52 atoms, 24 k-points, further k-points of its own for the field's response, spin-polarised): 32 min on 16 vCPUs (Intel Xeon).", "Together these used 106 vCPU-hours."]}}